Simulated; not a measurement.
{"formula": "Hg2CdF8", "space_group": "P-1", "property": "Bader charges", "method": {"name": "r²SCAN+rVV10, with Bader's analysis of the density", "program": "our DFT code", "known_error": "In our tests on over 100 crystals, our DFT code's and VASP's mean charges of an element differed by 0.01 e in the median, and by about 0.3 e at most, in perchlorates, where our DFT code's match a calculation with all the electrons."}, "notes": ["A Bader charge is not an oxidation state: in a salt it's usually smaller, and in an alloy it also counts how the atoms share the space.", "Our own script averages the atoms' charges, and gives any maximum of the density on a bond between two like atoms of a non-metal or metalloid to those atoms.", "The values leave out spin–orbit coupling.", "The remaining notes are on the crystal's structure and ground state.", "r²SCAN+rVV10 can choose the wrong magnetic order, or give one to a crystal that really has none."], "caution": "The crystal's structure or ground state is in some doubt; see the notes after the results.", "values": {"mean_charges_e": {"Hg": 1.64, "Cd": 1.57, "F": -0.61}, "mean_basin_volumes_Å3": {"Hg": 16.0, "Cd": 13.9, "F": 14.1}}, "structure": {"cell": {"a": 4.94, "b": 5.889, "c": 5.893, "alpha": 72.22, "beta": 78.49, "gamma": 79.47}, "sites": [["Hg", "2i", 0.2952, 0.3476, 0.3372], ["Cd", "1a", 0, 0, 0], ["F", "2i", 0.242, 0.6364, 0.0336], ["F", "2i", 0.25, 0.054, 0.638], ["F", "2i", 0.2338, 0.5771, 0.5516], ["F", "2i", 0.31, 0.1258, 0.1269]], "relaxed_in": "r²SCAN+rVV10", "starting_structure": "a calculated one from the Alexandria database"}, "ground_state": {"method": "r²SCAN+rVV10", "program": "our DFT code", "energy_above_hull_meV_per_atom": 55, "magnetic_order": "antiferromagnetic"}, "notes_on_the_results": {"notes": ["The remaining notes are on the crystal's structure and ground state.", "At its size, the gap in r²SCAN+rVV10 is typically 20 to 40% too narrow, by our tests, and can be under half the real one."]}, "run_times": {"this_property": ["Our DFT code, r²SCAN+rVV10 single point with Bader charges (22 atoms, 140 k-points, spin-polarised): 53 s on 16 vCPUs (Intel Xeon)."]}}